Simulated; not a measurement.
{"formula": "Sr2YSbO6", "space_group": "R-3", "property": "large polarons", "method": {"name": "r²SCAN, by Fröhlich's model and Feynman's solution of it, from the band masses, the Born charges and the vibrations at Γ", "program": "dft", "known_error": "In our tests on six simple semiconductors and halides, the electrons' coupling lay within 20% of the value that follows from measurements in five (listed by Devreese, arXiv:cond-mat/0004497) and was half of it in CuCl (whose measured phonon we took from memory), and holes, edges of d or f bands and compounds of Pb, Bi or Po weren't tested."}, "notes": ["Spin–orbit coupling is left out. Where an edge is made of the levels of Sb, other than s levels, it can change that carrier's mass severalfold, and the other values change with the mass.", "Masses are in electron masses, at the polar phonons' energy from each band edge, and α is the Fröhlich coupling. The model leaves out short-range forces, which can trap a carrier whatever its α.", "Here k is in the reciprocal vectors of the cell that is given.", "The remaining notes are on the crystal's structure and ground state.", "The gap in r²SCAN is typically 20 to 30% too narrow, by our tests."], "caution": "Some of these results are doubtful; see the notes after them.", "values": {"electron_frohlich_coupling": 2.4, "electron_polaron_binding_meV": 136, "electron_polaron_mass_m_e": 0.69, "hole_frohlich_coupling": 6.93, "hole_polaron_binding_meV": null, "hole_polaron_mass_m_e": null, "mean_longitudinal_polar_phonon_meV": 55}, "structure": {"cell": {"a": 5.874, "c": 14.157}, "sites": [["Sr", "6c", 0, 0, 0.254], ["Y", "3a", 0, 0, 0], ["Sb", "3b", 0, 0, 0.5], ["O", "18f", 0.0233, 0.4427, 0.2471]], "relaxed_in": "r²SCAN", "starting_structure": "a calculated one from the Alexandria database"}, "ground_state": {"method": "r²SCAN", "program": "dft", "energy_above_hull_meV_per_atom": 7, "magnetic_order": "none"}, "notes_on_the_results": {"notes": ["ε∞ is 3.70 and ε₀ is 22.7, and 1/ε∞ − 1/ε₀, as a mean over directions, is 0.223. The longitudinal polar modes that screen most lie between 20 and 91 meV. One mean stands for them only roughly.", "Electrons, at Γ: the conductivity mass is 0.43, and α uses ⟨√m⟩² = 0.43. Summed over the polar modes, α is 2.40, and with a mean phonon of 55 meV the length √(ħ/2mω) is 12.7 Å. The polaron is bound by 136 meV, and its mass is 0.69.", "Holes, at the zone-boundary point k = (0, 0.5, 1): the conductivity mass is 3.1, and α uses ⟨√m⟩² = 3.6. Summed over the polar modes, α is 6.93, and with a mean phonon of 55 meV the length √(ħ/2mω) is 4.4 Å. The polaron is bound by 439 meV, and its mass is 98. With the band's anisotropy, the coupling is taken to add to the polaron's mass as α = 7.99 would in a round band. By direction and band, the masses run from about 1.9 to 10 or more, so one mass stands for them only roughly. The polaron's binding and mass count as no value, since so strongly coupled a carrier may well trap itself and hop, which a large polaron's model doesn't describe. Another valley at the zone-boundary point k = (0.5, 0, 0.5), 0.07 eV further from the gap, is left out.", "The remaining notes are on the crystal's structure and ground state.", "The crystal lies 7 meV per atom above another structure of this formula, one from the Materials Project in space group P2_1/c."]}, "run_times": {"this_property": ["r²SCAN DFPT Γ-point phonons, permittivity and Born charges with their ground state (10 atoms, 4×4×4 k-mesh, further k-points of its own for the field's response): 20 s on 16 vCPUs (Intel Xeon).", "r²SCAN single point with band energies, 4 runs (10 atoms, 4×4×4 k-mesh): from 6 s (bands at 22 k-points) to 12 s (bands at 77 k-points) on 4 vCPUs (Intel Xeon), summing to 30 s.", "r²SCAN single point with band energies (10 atoms, 4×4×4 k-mesh, bands at 189 k-points): 4 s on 16 vCPUs (AMD EPYC).", "Together these used 8.4 vCPU-minutes."]}}